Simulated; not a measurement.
{"formula": "Nd4O4Se3", "space_group": "Amm2", "property": "band gap", "method": {"name": "HSE06, without phonons or spin–orbit coupling", "program": "our DFT code", "known_error": "In our tests on six semiconductors with 4f electrons in the core, HSE06's gap was narrower than the measured one, mostly an edge of absorption, by 0.35 eV on average and by up to 0.6."}, "notes": ["HSE06's band edges were sought on its k-mesh, at points where the ground state's bands lie at or near their edges, and where its own levels pointed to a narrower gap. So a place that symmetry doesn't fix is usually taken from those bands, and is only rough.", "Real 4f levels can lie within the gap, and absorb light below it.", "Coordinates of k are in the reciprocal axes of the conventional cell.", "The remaining notes are on the crystal's structure and ground state.", "Nd is calculated as trivalent, with its 4f electrons held in the core, so their moment and levels are left out. Its PAW file is pslibrary's, regenerated with an added f projector that was set by agreement with VASP."], "structure": {"cell": {"a": 8.494, "b": 4.016, "c": 12.955}, "sites": [["Nd", "2a", 0, 0, 0], ["Nd", "2b", 0.5, 0, 0.017], ["Nd", "4c", 0.2367, 0, 0.6827], ["O", "2a", 0, 0, 0.5875], ["O", "2b", 0.5, 0, 0.6151], ["O", "4c", 0.244, 0, 0.087], ["Se", "2a", 0, 0, 0.3112], ["Se", "4c", 0.3541, 0, 0.3551]], "relaxed_in": "r²SCAN", "starting_structure": "a measured one from the Crystallography Open Database"}, "values": {"band_gap_eV": 2.2, "gap_type": "indirect", "valence_top_at": "near k = (0.5, 0.41, 0.91)", "conduction_bottom_at": "zone-boundary point k = (0.5, 0, 0)", "least_direct_gap_eV": 2.23, "least_direct_gap_at": "zone-boundary point k = (0.5, 0, 0)"}, "measured": ["The measured optical gap is about 1.9 eV, at an unstated temperature, by diffuse reflectance, taken here to be of the form with space group Amm2 (Strobel et al., Inorganic Chemistry, 2008). The calculation holds the 4f electrons of Nd in the core, and so leaves out their levels, which may set a measured gap.", "A measured optical gap includes the effect of vibrations, which usually narrow it, by as much as 1 eV in the widest gaps. The exciton's binding lowers it too, and only some calculations include that. It can lie above a calculated one where the gap is indirect or forbidden, or where it is read from a Tauc plot, which depends on the kind of transition that is assumed.", "Measured: band gap 1.87 eV (diffuse reflectance)."], "ground_state": {"method": "r²SCAN", "program": "our DFT code", "energy_above_hull_meV_per_atom": 0, "band_gap_eV": 1.73, "magnetic_order_without_4f_moments": "none"}, "run_times": {"this_property": ["Our DFT code, HSE06 single point with band energies (11 atoms, 48 k-points, bands at 2 k-points): 79 s on 16 vCPUs (AMD EPYC)."]}}